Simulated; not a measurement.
{"formula": "Sc4BiAsSe2", "space_group": "P2/m", "property": "plasma frequency and Fermi velocity", "method": {"name": "r²SCAN", "program": "The DFT code and BoltzTraP2 26.3.1", "known_error": "In our tests on 28 metals, its plasma frequencies missed the measured ones by 13% in the median and were mostly too high, most of all in the magnets Fe and FeSn, at 1.7 and 2.6 times the measured."}, "notes": ["BoltzTraP2 interpolated the bands from 2358 irreducible k-points. The sums over the Fermi surface are at 300 K, without spin–orbit coupling. The plasma frequency is Drude's, unscreened. All electrons are taken to have one mean free path λ, which isn't calculated. Correlations that make electrons heavier are left out."], "values": {"plasma_frequency_eV": 3.64, "rms_fermi_velocity_1e5_m_per_s": 4.83, "resistivity_times_mean_free_path_1e-16_ohm_m2": 18.9, "lowest_plasma_frequency_eV": 3.01, "highest_plasma_frequency_eV": 4.03, "resistivity_times_mean_free_path_along_best_axis_1e-16_ohm_m2": 15.7, "resistivity_times_mean_free_path_along_worst_axis_1e-16_ohm_m2": 26.9}, "structure": {"cell": {"a": 6.847, "b": 3.949, "c": 6.926, "beta": 109.27}, "sites": [["Sc", "2m", 0.2449, 0, 0.7314], ["Sc", "2n", 0.2592, 0.5, 0.2728], ["Bi", "1a", 0, 0, 0], ["As", "1f", 0, 0.5, 0.5], ["Se", "1e", 0.5, 0.5, 0], ["Se", "1g", 0.5, 0, 0.5]], "relaxed_in": "r²SCAN", "starting_structure": "a calculated one from the Alexandria database"}, "ground_state": {"method": "r²SCAN", "program": "dft", "energy_above_hull_meV_per_atom": 60, "magnetic_order": "none"}, "notes_on_the_results": {"notes": ["The plasma frequency is 4.03 eV at 2° from a, 3.80 along b and 3.01 at 2° from the normal to the ab plane, with a root mean square of 3.64. On their own k-mesh, these sums have 0.48 states per eV and atom at the Fermi level.", "The resistivity times λ is 15.7 × 10⁻¹⁶ Ω m² along a, 17.1 along b and 26.9 normal to the ab plane, with a harmonic mean of 18.9."]}, "run_times": {"this_property": ["r²SCAN single point with band energies, 7 runs (8 atoms, 250 k-points): from 9 s (bands at 330 k-points) to 40 s (bands at 2,358 k-points) on 16 vCPUs (AMD EPYC), summing to 1.9 min.", "BoltzTraP2, band interpolation and Boltzmann transport, 4 runs (8 atoms, 4 bands): from 3 s (126 irreducible k-points) to 22 s (2,358 irreducible k-points) on 4 vCPUs (AMD EPYC), summing to 33 s.", "Together these used 33 vCPU-minutes."]}}